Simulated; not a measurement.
{"formula": "Rb2Cu2TiS4", "space_group": "P4_2/mcm", "property": "the gap and the moments in a hybrid functional", "method": {"name": "a hybrid functional, starting from the crystal as relaxed in r²SCAN", "program": "dft", "settings": {"hybrid": "r2SCANh"}, "run_in": "r²SCANh", "as_run": ["The DFT code calculated the crystal as relaxed in r²SCAN, with no atom moved, in r²SCANh, which has 10% exact exchange at every range, with the rest of exchange and correlation from r²SCAN."], "in_general": "Bands and any moments are made self-consistent in the hybrid from the ground state's magnetic order, with atoms held and without spin–orbit coupling. The less a crystal screens, the more exact exchange it needs. In our tests against 125 nonmagnetic solids' measured gaps, HSE06 was mostly nearer where PBE0 gave under 5 eV, which averaged 0.5 too wide. PBE0 was nearer above. Beyond 6.5 eV both fell short. The DFT code gives the levels and the moments, and our own scripts find the band edges among them."}, "notes": ["The DFT code calculated the crystal as relaxed in r²SCAN, with no atom moved, in r²SCANh, which has 10% exact exchange at every range, with the rest of exchange and correlation from r²SCAN."], "structure": {"cell": {"a": 5.591, "c": 13.294}, "sites": [["Rb", "4i", 0.2611, 0.2611, 0], ["Cu", "4e", 0, 0.5, 0.25], ["Ti", "2b", 0, 0, 0.25], ["S", "8o", 0.2387, 0.2387, 0.3454]], "relaxed_in": "r²SCAN", "starting_structure": "a measured one from the Crystallography Open Database"}, "values": {"band_gap_by_r²SCANh_in_eV": 2.5}, "notes_on_the_results": {"notes": ["Band gap (r²SCANh): 2.50 eV, indirect, from M to Γ. The least direct gap is 2.83 eV, at a point near k = (0.03, 0.02, 0). r²SCAN's own gap is 1.85 eV, and its least direct gap is 2.11 eV. Here k is in the reciprocal axes of the conventional cell."]}, "run_times": {"this_calculation": ["r²SCANh single point with band energies (18 atoms, 32 k-points, bands at 1 k-point): 45 s on 16 vCPUs (AMD EPYC)."]}}